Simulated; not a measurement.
{"formula": "Rb3As", "space_group": "P6_3/mmc", "property": "lattice thermal conductivity", "of": {"temperature_K": 600}, "method": {"name": "the phonons' Boltzmann equation by relaxation times, with three-phonon and isotope scattering, and wave-like tunnelling between branches, on forces from r²SCAN+rVV10", "program": "The DFT code and phono3py 4.13, with our own scripts for the force constants", "known_error": "In our tests near 300 K, some in PBEsol, crystals that were too anharmonic for this method or had imaginary modes came out at 0.3 to 4 times the measured value."}, "notes": ["An element's sites are numbered in the order in which the structure lists them."], "caution": "Some of these results are doubtful; see the notes after them.", "values": {"conductivity_W_per_m_K": null}, "structure": {"cell": {"a": 6.023, "c": 10.624}, "sites": [["Rb", "2b", 0, 0, 0.25], ["Rb", "4f", "1/3", "2/3", 0.5818], ["As", "2c", "1/3", "2/3", 0.25]], "relaxed_in": "r²SCAN+rVV10", "starting_structure": "a calculated one from the Materials Project"}, "ground_state": {"method": "r²SCAN+rVV10", "program": "dft", "energy_above_hull_meV_per_atom": 0, "magnetic_order": "none"}, "notes_on_the_results": {"notes": ["The conductivity isn't settled, since the fitted force constants give imaginary phonons, among them one of 16i cm⁻¹ at K (in the Brillouin zone of P6_3/mmc), with 100% of its kinetic energy on Rb (50% on Rb1 and 50% on Rb2), so the crystal may be unstable at 0 K in this method, though the error from the fit or the k-points can be as large in a soft mode.", "With the imaginary modes simply left out, phono3py gives 0.26 W/(m K) at 600 K, as a mean over directions, with principal values from 0.25 to 0.28. That is by relaxation times and tunnelling, and without four-phonon scattering. It may be far off, and counts as no value. In our test in DFT, five real crystals with modes of up to 110i cm⁻¹ came out at 0.3 to 1.9 times their measured conductivities.", "Its harmonic spectrum, by frozen waves, leaves it unsettled whether any mode is imaginary. The lowest came out at 16i cm⁻¹ at K.", "The remaining notes are on the crystal's structure and ground state.", "In r²SCAN+rVV10, a gap as narrow as this crystal's is often half the real one, or less."]}, "run_times": {"this_property": ["Drawing of randomly displaced supercells: 1 s on 4 vCPUs (Intel Xeon).", "r²SCAN+rVV10 single point, 82 runs: from 12 s (24 atoms, 16 k-points) to 98 s (40 atoms, 48 k-points) on 16 vCPUs, summing to 37 min.", "phono3py, harmonic phonons, after a fit of force constants to given forces (8 atoms, 1,183 q-points): 12 s on 16 vCPUs (Intel Xeon).", "phono3py, phonon Boltzmann transport by relaxation times with three-phonon scattering, after a fit of force constants to given forces (8 atoms, 1,183 q-points): 64 s on 16 vCPUs (Intel Xeon).", "Together these used 10 vCPU-hours."]}}